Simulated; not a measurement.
{"formula": "EuAlF5", "space_group": "Immm", "property": "relaxed structure and formation energy", "method": {"name": "r²SCAN", "program": "dft", "known_error": "On oxides and halides in our tests, it missed measured formation enthalpies by 0.07 eV per atom and volumes by 1% on average. Its competing phases and elements may have used any of our builds. Put on one zero, their energies agreed within 0.13 meV per atom in nine of ten, but about one magnetic run in fifty ended in another state."}, "notes": ["A learned potential took the relaxation's first steps, and DFT finished it. No distortion of lower symmetry was looked for, except any that an order of spins or orbitals brings, so the crystal may be unstable against one.", "The hull is built from a list of measured and predicted phases of these elements, in the same method. Most of those were relaxed by a learned potential and then loosely by DFT, which in a few left the potential's cell as it was.", "A label such as F1 counts that element's sites, in the structure's order.", "The formation energy is relative to distorted bcc Eu (antiferromagnetic in r²SCAN), fcc Al and F₂ molecules.", "r²SCAN can make the volume of a compound of divalent Eu 5% too small.", "Going by its formulas, the lowest mixture of competing phases holds more trivalent Eu than the crystal does. r²SCAN binds that ion too weakly, and so puts the crystal too low against that mixture, by up to about 30 meV per atom.", "r²SCAN can choose the wrong magnetic order, or give one to a crystal that really has none."], "caution": "Some of these results are doubtful; see the notes after them.", "structure": {"cell": {"a": 3.781, "b": 6.716, "c": 8.27}, "sites": [["Eu", "2a", 0, 0, 0], ["Al", "2c", 0.5, 0.5, 0], ["F", "2d", 0.5, 0, 0.5], ["F", "4h", 0, 0.2702, 0.5], ["F", "4i", 0, 0, 0.2872]], "relaxed_in": "r²SCAN", "before_relaxation": {"source": "a calculated one, made by putting other elements into a structure from the Materials Project or the Crystallography Open Database and relaxing it with the learned potential PET-OMat", "space_group": "Immm", "cell": {"a": 3.853, "b": 6.76, "c": 8.338}, "sites": [["Eu", "2a", 0, 0, 0], ["Al", "2c", 0.5, 0.5, 0], ["F", "2d", 0.5, 0, 0.5], ["F", "4h", 0, 0.272, 0.5], ["F", "4i", 0, 0, 0.2867]]}}, "values": {"formation_energy_eV_per_atom": -3.923, "energy_above_hull_meV_per_atom": 57, "cohesive_energy_eV_per_atom": 5.38, "band_gap_eV": 0.81, "gap_is_direct": true, "least_direct_gap_eV": 0.81, "density_g_per_cm3": 4.33, "volume_Å3_per_atom": 15.0, "magnetic_order": "ferromagnetic", "kind_of_order_is_decided_in_this_method": false, "net_moment_μB_per_formula_unit": 7.0, "dimensions_of_bonding": 3, "is_polar": false, "nearest_neighbours_Å": {"Al–F": 1.76, "Eu–F": 2.38}, "neighbours": {"Eu": "6 F (2 at 2.38 and 4 at 2.44 Å) [EuF₆ octahedron, angles 78 to 102°]", "Al": "6 F (2 at 1.76, 2 at 1.81 and 2 at 1.89 Å) [AlF₆ octahedron]", "F1": "2 Al at 1.89 Å (180° apart)", "F2": "1 Al at 1.81 Å and 2 Eu at 2.44 Å", "F3": "1 Al at 1.76 Å and 1 Eu at 2.38 Å"}, "shortest_distances_of_other_pairs_Å": {"Eu–Eu": 3.78, "Al–Al": 3.78, "Eu–Al": 3.85}, "lowest_mixture_of_other_formulas": [{"formula": "AlF3", "space_group": "R-3c", "share_of_atoms": 0.508, "formation_energy_eV_per_atom": -3.87, "structure_is_from": "the Materials Project"}, {"formula": "Eu3F7", "space_group": "Pnma", "share_of_atoms": 0.476, "formation_energy_eV_per_atom": -4.212, "structure_is_by_analogy": true}, {"formula": "Al", "share_of_atoms": 0.016}], "energy_above_that_mixture_meV_per_atom": 48}, "notes_on_the_results": {"notes": ["Through its 6 F, Eu shares edges with 2 Eu, and corners with 6 Al. Through its 6 F, Al shares corners with 6 Eu and 2 Al (Al–F–Al 180°).", "The crystal lies 57 meV per atom above another structure of this formula, one built by analogy with a form of BaAlF₅, in space group P2_12_12_1. That structure has a formation energy of −3.981 eV per atom and 12.3 Å³ per atom, and is listed with 28 atoms in its primitive cell. On its own mesh of k-points, that structure's gap is 1.6 eV in r²SCAN (a full calculation may find another magnetic order, and a gap that differs by about 1 eV).", "The magnetic order is undecided, since the lowest states are too close to rank with confidence.", "The gap depends on the order: in r²SCAN and on the same k-points, another state, with opposed spins and no net moment, has a gap that is 0.14 eV wider.", "The band gap is direct, at Γ. Both edges of the gap belong to the majority spin. r²SCAN puts europium's filled 4f states too high, so the real gap may be much wider than r²SCAN's."]}, "run_times": {"relaxation_and_ground_state": ["r²SCAN single point, 10 runs (spin-polarised): from 9 s (7 atoms, 144 k-points, light settings) to 22 s (14 atoms, 72 k-points, light settings) on 4 vCPUs (Intel Xeon), summing to 2.6 min.", "r²SCAN single point (14 atoms, 180 k-points, spin-polarised): 11 s on 16 vCPUs (Intel Xeon).", "r²SCAN relaxation (7 atoms, 192 k-points, spin-polarised, 5 steps): 14 s on 16 vCPUs (Intel Xeon).", "r²SCAN single point with band energies (7 atoms, 360 k-points, bands at 192 k-points, spin-polarised): 20 s on 16 vCPUs (Intel Xeon).", "r²SCAN single point with band energies (7 atoms, 360 k-points, bands at 15 k-points, spin-polarised): 32 s on 4 vCPUs (Intel Xeon).", "Together these used 24 vCPU-minutes."]}}